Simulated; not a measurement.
{"formula": "LaTiGe3", "space_group": "P6_3/mmc", "property": "electric field gradients and quadrupole couplings", "method": {"name": "r²SCAN", "program": "dft", "known_error": "In our tests on 74 crystals, 83 quadrupole couplings of various elements lay typically 10% from the measured ones, and within 25% four times in five, though small ones can be far off."}, "notes": ["The gradients are for atoms at rest. Vzz is the tensor's principal value of largest size. A coupling is the size of eQVzz/h, for the isotope's tabulated quadrupole moment Q (Stone, IAEA, INDC(NDS)-0833, 2021)."], "caution": "Some of these results are doubtful; see the notes after them.", "structure": {"cell": {"a": 6.299, "c": 5.946}, "sites": [["La", "2c", "1/3", "2/3", 0.25], ["Ti", "2a", 0, 0, 0], ["Ge", "6h", 0.8024, 0.6048, 0.25]], "relaxed_in": "r²SCAN", "starting_structure": "a calculated one from the Materials Project"}, "values": {"sites": {"La": {"Vzz_1e21_V_per_m2": 2.66, "asymmetry": 0.0, "Vzz_axis": "along c", "isotope": "139La", "quadrupole_coupling_size_MHz": 13.3, "highest_NQR_line_MHz": 2.84}, "Ti": {"Vzz_1e21_V_per_m2": -2.46, "asymmetry": 0.0, "isotope": "49Ti", "quadrupole_coupling_size_MHz": 14.7, "highest_NQR_line_MHz": 3.15}, "Ge": {"Vzz_1e21_V_per_m2": -3.7, "asymmetry": 0.31, "isotope": "73Ge", "quadrupole_coupling_size_MHz": 17.5, "highest_NQR_line_MHz": 2.9}}}, "ground_state": {"method": "r²SCAN", "program": "dft", "energy_above_hull_meV_per_atom": 0, "magnetic_order": "none"}, "notes_on_the_results": {"notes": ["At Ti and Ge, a coarser mesh of k-points may change the gradient by up to a quarter, or by 0.04 × 10²¹ V/m² where it is small."]}, "run_times": {"this_property": ["r²SCAN single point with electric field gradients (10 atoms, 2,366 k-points): 9 s on 16 vCPUs (AMD EPYC).", "r²SCAN single point with electric field gradients (10 atoms, 1,100 k-points): 17 s on 4 vCPUs (AMD EPYC).", "Together these used 3.5 vCPU-minutes."]}}